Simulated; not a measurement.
{"formula": "RuIrO4", "space_group": "I4_1md", "property": "pair of antisites", "of": {"defect": "Ir and Ru on each other's sites", "charge": 0}, "method": {"name": "r²SCAN supercell, relaxed in a fixed cell", "program": "dft", "known_error": "It wasn't checked against measurement; in our tests larger cells changed it by up to 0.52 eV, and may change it by more where the two atoms aren't neighbours or leave their sites."}, "notes": ["Two nearby atoms of unlike elements, from among Ir and Ru, were exchanged in an antiferromagnetic supercell of 96 atoms that repeats every 11.0 Å, and all atoms were relaxed in the fixed cell.", "The values leave out spin–orbit coupling.", "The remaining notes are on the crystal's structure and ground state.", "Without a U, r²SCAN can turn an insulating oxide or halide with moments into a metal.", "The magnetic orders were compared without spin–orbit coupling, which is strong on Ru, and can change which is lowest.", "r²SCAN can give a metal moments that are too large, or that the real one lacks, and can choose the wrong order."], "structure": {"cell": {"a": 6.344, "c": 6.286}, "sites": [["Ru", "4a", 0, 0, 0], ["Ir", "4a", 0, 0, 0.4986], ["O", "8b", 0, 0.1926, 0.7502], ["O", "8b", 0, 0.1926, 0.2484]], "relaxed_in": "r²SCAN", "starting_structure": "a calculated one from the Open Quantum Materials Database"}, "values": {"energy_to_exchange_two_nearby_atoms_eV": 0.05}, "ground_state": {"method": "r²SCAN", "program": "dft", "energy_above_hull_meV_per_atom": 0, "magnetic_order": "antiferromagnetic"}, "notes_on_the_results": {"notes": ["The cheapest pair is Ir–Ru (3.13 Å), whose exchange takes 0.05 eV.", "The mean distance to the atoms that were nearest to each site goes from 1.98 to 1.98 Å with Ru on Ir's site (6 O) and from 1.97 to 1.98 Å with Ir on Ru's site (6 O).", "The exchanged atoms' moments: Ru −0.6 μB, against −0.7 on its own site. Each is counted in a sphere whose size follows the atom's shortest bond, so part of a change can come from that. It has a net moment of 0.21 μB.", "A learned potential (PET-OMat) gave DFT its first guesses, and found no other low minimum by pushing the atoms around this pair, leaving aside any in which it goes back. Also relaxed: Ir–Ru (3.15 Å), at the same energy; Ir–Ru (3.54 Å), 0.08 eV higher.", "The remaining notes are on the crystal's structure and ground state.", "Spin–orbit coupling takes the ground state's density of states at the Fermi level from 0.23 to 0.28 per eV per atom."]}, "run_times": {"this_property": ["The learned potential PET-OMat, relaxations of a supercell with an antisite pair (96 atoms, 3 defect positions): 56 s on 16 vCPUs (AMD EPYC).", "r²SCAN relaxation in a fixed cell, 4 runs (96 atoms, 3×3×3 k-mesh, spin-polarised, 4 steps): 2.4 to 3.8 min each on 16 vCPUs (AMD EPYC), summing to 12 min.", "r²SCAN single point, 14 runs (spin-polarised): from 35 s (12 atoms, 1,536 k-points) to 14 min (96 atoms, 192 k-points) on 16 vCPUs, summing to 59 min.", "r²SCAN single point (12 atoms, 6×6×6 k-mesh, spin-polarised): 29 s on 4 vCPUs (AMD EPYC).", "Together these used 19 vCPU-hours.", "Its runs, timed or not, include those on the perfect crystal."]}}